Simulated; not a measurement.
{"series": "Core levels after a step on amorphous SiO₂ with 4.1 OH per nm²: ZrCp(NMe₂)₃ loses one NMe₂ after another, the first as it arrives from the gas", "what_changes": "the number of ligands already lost", "about": "These values are gathered from the members' own records, and the series may have further members that aren't given here. A pair of members is compared in the methods that have both. The methods disagree on it if two put it in opposite orders, each by more than any stated margin, and it's otherwise too close to tell if one is within that margin. Signs are counted likewise. A percentage is null where the mean size is within the margin. Agreement between methods doesn't show that they're right.", "quantities": [{"quantity": "Zr 3d5/2 binding energy from the clean face's vacuum level, in eV", "methods_and_checks": ["Plane-wave PAW DFT in VASP 6.6.1, as the difference of total energies with and without a core hole, corrected on a surface for the hole's periodic images. Each functional takes the same structure, which r²SCAN+rVV10 in our DFT code relaxed, mostly from a learned potential's proposal. Each element's binding energies are tied to one measured line, so the functionals' agreement on their size shows little, and it's their changes between members that test them. The runs have a frozen core, and on our test molecules r²SCAN's 2p shifts of Al, Si, P and S were on average 6 to 7% larger than all-electron PySCF's, by up to 0.6 eV, and some metals' were off by as large a share or more. A small shift whose initial- and final-state parts nearly cancel can be off by a larger one. A member with unlike atoms of an element gives the sort that its note names. Unless the quantity names an element, that atom can be of another element from one member to the next, as the one that binds comes first. Outside metals each face has its own zero, its vacuum level, so a change of binding energy between faces includes that of their potentials, and spectra wouldn't show it as it stands. Members can differ in their site and coverage, and their own records have the known errors."], "members": [{"member": "1", "note": "3d5/2 of Zr in C7H11NZr, bonded to N and 5 C, and to 2 O of the surface; its sort is unchecked against measurements", "r²SCAN": 187.53, "HSE06": 187.51, "PBEsol": 187.23}, {"member": "2", "note": "3d5/2 of Zr in C5H5Zr, bonded to 5 C, and to 3 O of the surface; its sort is unchecked against measurements", "r²SCAN": 187.89, "HSE06": 187.87, "PBEsol": 187.59}], "agreement": {"margin": 0.1, "all methods": {"on_each_member's_sign": {"agree": 2, "disagree": 0}, "on_each_pair's_order": {"agree": 1, "disagree": 0}}, "HSE06 against r²SCAN": {"on_each_member's_sign": {"agree": 2, "disagree": 0}, "on_each_pair's_order": {"agree": 1, "disagree": 0}, "mean_difference": -0.02, "mean_absolute_difference_as_percent_of_the_mean_size": 0.0, "mean_absolute_difference_in_changes_between_members_as_percent_of_their_mean_size": 0.0}, "PBEsol against r²SCAN": {"on_each_member's_sign": {"agree": 2, "disagree": 0}, "on_each_pair's_order": {"agree": 1, "disagree": 0}, "mean_difference": -0.3, "mean_absolute_difference_as_percent_of_the_mean_size": 0.2, "mean_absolute_difference_in_changes_between_members_as_percent_of_their_mean_size": 0.0}}}, {"quantity": "C 1s binding energy from the clean face's vacuum level, in eV", "methods_and_checks": ["Plane-wave PAW DFT in VASP 6.6.1, as the difference of total energies with and without a core hole, corrected on a surface for the hole's periodic images. Each functional takes the same structure, which r²SCAN+rVV10 in our DFT code relaxed, mostly from a learned potential's proposal. Each element's binding energies are tied to one measured line, so the functionals' agreement on their size shows little, and it's their changes between members that test them. The runs have a frozen core, and on our test molecules r²SCAN's 2p shifts of Al, Si, P and S were on average 6 to 7% larger than all-electron PySCF's, by up to 0.6 eV, and some metals' were off by as large a share or more. A small shift whose initial- and final-state parts nearly cancel can be off by a larger one. A member with unlike atoms of an element gives the sort that its note names. Unless the quantity names an element, that atom can be of another element from one member to the next, as the one that binds comes first. Outside metals each face has its own zero, its vacuum level, so a change of binding energy between faces includes that of their potentials, and spectra wouldn't show it as it stands. Members can differ in their site and coverage, and their own records have the known errors."], "members": [{"member": "1", "note": "1s of C in C7H11NZr, bonded to 3 H and N; its sort is unchecked against measurements", "r²SCAN": 291.29, "HSE06": 291.32, "PBEsol": 291.23}, {"member": "2", "note": "1s of C in C5H5Zr, bonded to H, 2 C and Zr; its sort is unchecked against measurements", "r²SCAN": 290.54, "HSE06": 290.68, "PBEsol": 290.57}], "agreement": {"margin": 0.1, "all methods": {"on_each_member's_sign": {"agree": 2, "disagree": 0}, "on_each_pair's_order": {"agree": 1, "disagree": 0}}, "HSE06 against r²SCAN": {"on_each_member's_sign": {"agree": 2, "disagree": 0}, "on_each_pair's_order": {"agree": 1, "disagree": 0}, "mean_difference": 0.085, "mean_absolute_difference_as_percent_of_the_mean_size": 0.0, "mean_absolute_difference_in_changes_between_members_as_percent_of_their_mean_size": 14.7}, "PBEsol against r²SCAN": {"on_each_member's_sign": {"agree": 2, "disagree": 0}, "on_each_pair's_order": {"agree": 1, "disagree": 0}, "mean_difference": -0.015, "mean_absolute_difference_as_percent_of_the_mean_size": 0.0, "mean_absolute_difference_in_changes_between_members_as_percent_of_their_mean_size": 12.0}}}, {"quantity": "shift from the substrate's own line, of a surface atom that the species has changed, in eV", "methods_and_checks": ["Plane-wave PAW DFT in VASP 6.6.1, as the difference of total energies with and without a core hole, corrected on a surface for the hole's periodic images. Each functional takes the same structure, which r²SCAN+rVV10 in our DFT code relaxed, mostly from a learned potential's proposal. Each element's binding energies are tied to one measured line, so the functionals' agreement on their size shows little, and it's their changes between members that test them. The runs have a frozen core, and on our test molecules r²SCAN's 2p shifts of Al, Si, P and S were on average 6 to 7% larger than all-electron PySCF's, by up to 0.6 eV, and some metals' were off by as large a share or more. A small shift whose initial- and final-state parts nearly cancel can be off by a larger one. A member with unlike atoms of an element gives the sort that its note names. Unless the quantity names an element, that atom can be of another element from one member to the next, as the one that binds comes first. Outside metals each face has its own zero, its vacuum level, so a change of binding energy between faces includes that of their potentials, and spectra wouldn't show it as it stands. Members can differ in their site and coverage, and their own records have the known errors."], "members": [{"member": "1", "note": "1s of surface O bonded to Si, and to Zr of the species; its sort is unchecked against measurements", "r²SCAN": -1.22, "HSE06": -1.19, "PBEsol": -1.1}, {"member": "2", "note": "1s of surface O bonded to Si, and to Zr of the species; its sort is unchecked against measurements", "r²SCAN": -1.27, "HSE06": -1.25, "PBEsol": -1.18}], "agreement": {"margin": 0.1, "all methods": {"on_each_member's_sign": {"agree": 2, "disagree": 0}, "on_each_pair's_order": {"agree": 0, "disagree": 0, "too_close_to_tell": 1}}, "HSE06 against r²SCAN": {"on_each_member's_sign": {"agree": 2, "disagree": 0}, "on_each_pair's_order": {"agree": 0, "disagree": 0, "too_close_to_tell": 1}, "mean_difference": 0.025, "mean_absolute_difference_as_percent_of_the_mean_size": 2.0, "mean_absolute_difference_in_changes_between_members_as_percent_of_their_mean_size": null}, "PBEsol against r²SCAN": {"on_each_member's_sign": {"agree": 2, "disagree": 0}, "on_each_pair's_order": {"agree": 0, "disagree": 0, "too_close_to_tell": 1}, "mean_difference": 0.105, "mean_absolute_difference_as_percent_of_the_mean_size": 8.4, "mean_absolute_difference_in_changes_between_members_as_percent_of_their_mean_size": null}}}]}